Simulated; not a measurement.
{"formula": "C20H20Cl4CuN14", "space_group": "P-1", "property": "electric field gradients and quadrupole couplings", "method": {"name": "r²SCAN+rVV10", "program": "dft", "known_error": "In our tests on 74 crystals, none a known magnet or with a U, 83 quadrupole couplings lay typically 10% from the measured ones, but small ones can be far off, and in four salts with nearly degenerate d orbitals Fe's Mössbauer splittings were mostly 1.6 to 3 times too large."}, "notes": ["The gradients are for atoms at rest. Vzz is the tensor's principal value of largest size. A coupling is the size of eQVzz/h, for the isotope's tabulated quadrupole moment Q (Stone, IAEA, INDC(NDS)-0833, 2021). A site's number counts its element's sites in the structure's order.", "The gradients are those of the magnetic state, whose order, uneven filling of the orbitals or slight distortion can give a site a gradient or an asymmetry that the structure's symmetry forbids. Where it makes a site's atoms differ, the largest is given. An NQR line leaves out the hyperfine field of that order, which would split it.", "Our tests had no ²H, and no ¹⁴N in a molecule. Where water or a CH₃, NH₃ or NH₄ group turns, a measured coupling is an average, and can be far smaller.", "The remaining notes are on the crystal's structure and ground state.", "Without a U, the gap in r²SCAN+rVV10 of a compound with moments on an open d shell can be several times too narrow.", "r²SCAN+rVV10 can choose the wrong magnetic order, or give one to a crystal that really has none."], "caution": "Some of these results are doubtful; see the notes after them.", "values": {"sites": {"Cu": {"Vzz_1e21_V_per_m2": -7.61, "asymmetry": 0.06, "Vzz_axis": "at 88° to its shortest bond (to N)", "isotope": "63Cu", "quadrupole_coupling_size_MHz": 40.5, "highest_NQR_line_MHz": 20.3}, "C1": {"Vzz_1e21_V_per_m2": 2.33, "asymmetry": 0.04}, "C2": {"Vzz_1e21_V_per_m2": 3.04, "asymmetry": 1.0}, "C3": {"Vzz_1e21_V_per_m2": 2.95, "asymmetry": 0.05}, "C4": {"Vzz_1e21_V_per_m2": -4.23, "asymmetry": 0.02}, "C5": {"Vzz_1e21_V_per_m2": 2.62, "asymmetry": 0.89}, "C6": {"Vzz_1e21_V_per_m2": 3.0, "asymmetry": 0.47}, "C7": {"Vzz_1e21_V_per_m2": 2.13, "asymmetry": 0.14}, "C8": {"Vzz_1e21_V_per_m2": -1.58, "asymmetry": 0.66}, "C9": {"Vzz_1e21_V_per_m2": 4.05, "asymmetry": 0.01}, "C10": {"Vzz_1e21_V_per_m2": 2.75, "asymmetry": 0.17}, "N1": {"Vzz_1e21_V_per_m2": -10.0, "asymmetry": 0.17, "isotope": "14N", "quadrupole_coupling_size_MHz": 4.96, "highest_NQR_line_MHz": 3.93}, "N2": {"Vzz_1e21_V_per_m2": -7.81, "asymmetry": 0.44, "isotope": "14N", "quadrupole_coupling_size_MHz": 3.86, "highest_NQR_line_MHz": 3.32}, "N3": {"Vzz_1e21_V_per_m2": -10.3, "asymmetry": 0.12, "isotope": "14N", "quadrupole_coupling_size_MHz": 5.07, "highest_NQR_line_MHz": 3.95}, "N4": {"Vzz_1e21_V_per_m2": -5.33, "asymmetry": 0.09, "isotope": "14N", "quadrupole_coupling_size_MHz": 2.63, "highest_NQR_line_MHz": 2.03}, "N5": {"Vzz_1e21_V_per_m2": -11.2, "asymmetry": 0.12, "isotope": "14N", "quadrupole_coupling_size_MHz": 5.53, "highest_NQR_line_MHz": 4.32}, "N6": {"Vzz_1e21_V_per_m2": -6.97, "asymmetry": 0.04, "isotope": "14N", "quadrupole_coupling_size_MHz": 3.45, "highest_NQR_line_MHz": 2.62}, "N7": {"Vzz_1e21_V_per_m2": -11.4, "asymmetry": 0.17, "isotope": "14N", "quadrupole_coupling_size_MHz": 5.62, "highest_NQR_line_MHz": 4.45}, "H1": {"Vzz_1e21_V_per_m2": 2.76, "asymmetry": 0.09, "isotope": "2H", "quadrupole_coupling_size_MHz": 0.191, "highest_NQR_line_MHz": 0.147}, "H2": {"Vzz_1e21_V_per_m2": 2.93, "asymmetry": 0.19, "isotope": "2H", "quadrupole_coupling_size_MHz": 0.203, "highest_NQR_line_MHz": 0.162}, "H3": {"Vzz_1e21_V_per_m2": 2.84, "asymmetry": 0.05, "isotope": "2H", "quadrupole_coupling_size_MHz": 0.196, "highest_NQR_line_MHz": 0.149}, "H4": {"Vzz_1e21_V_per_m2": 2.72, "asymmetry": 0.03, "isotope": "2H", "quadrupole_coupling_size_MHz": 0.188, "highest_NQR_line_MHz": 0.142}, "H5": {"Vzz_1e21_V_per_m2": 2.77, "asymmetry": 0.03, "isotope": "2H", "quadrupole_coupling_size_MHz": 0.191, "highest_NQR_line_MHz": 0.145}, "H6": {"Vzz_1e21_V_per_m2": 2.58, "asymmetry": 0.08, "isotope": "2H", "quadrupole_coupling_size_MHz": 0.179, "highest_NQR_line_MHz": 0.138}, "H7": {"Vzz_1e21_V_per_m2": 2.88, "asymmetry": 0.04, "isotope": "2H", "quadrupole_coupling_size_MHz": 0.199, "highest_NQR_line_MHz": 0.151}, "H8": {"Vzz_1e21_V_per_m2": 2.7, "asymmetry": 0.1, "isotope": "2H", "quadrupole_coupling_size_MHz": 0.186, "highest_NQR_line_MHz": 0.144}, "H9": {"Vzz_1e21_V_per_m2": 2.71, "asymmetry": 0.04, "isotope": "2H", "quadrupole_coupling_size_MHz": 0.187, "highest_NQR_line_MHz": 0.142}, "H10": {"Vzz_1e21_V_per_m2": 2.81, "asymmetry": 0.07, "isotope": "2H", "quadrupole_coupling_size_MHz": 0.194, "highest_NQR_line_MHz": 0.149}, "Cl1": {"Vzz_1e21_V_per_m2": 13.2, "asymmetry": 0.27, "isotope": "35Cl", "quadrupole_coupling_size_MHz": 26.1, "highest_NQR_line_MHz": 13.2}, "Cl2": {"Vzz_1e21_V_per_m2": 36.8, "asymmetry": 0.16, "isotope": "35Cl", "quadrupole_coupling_size_MHz": 72.6, "highest_NQR_line_MHz": 36.4}}}, "structure": {"cell": {"a": 8.109, "b": 8.634, "c": 10.197, "alpha": 83.22, "beta": 67.47, "gamma": 80.01}, "sites": [["Cu", "1a", 0, 0, 0], ["C", "2i", 0.0109, 0.9749, 0.6816], ["C", "2i", 0.099, 0.3068, 0.8958], ["C", "2i", 0.1875, 0.4369, 0.8704], ["C", "2i", 0.2366, 0.517, 0.3159], ["C", "2i", 0.249, 0.1802, 0.0398], ["C", "2i", 0.284, 0.0375, 0.1304], ["C", "2i", 0.2615, 0.3904, 0.4145], ["C", "2i", 0.2948, 0.8516, 0.4921], ["C", "2i", 0.3119, 0.4368, 0.9333], ["C", "2i", 0.3429, 0.3068, 0.0186], ["N", "2i", 0.0225, 0.8213, 0.6608], ["N", "2i", 0.127, 0.9593, 0.2078], ["N", "2i", 0.1243, 0.0726, 0.5923], ["N", "2i", 0.1294, 0.181, 0.9782], ["N", "2i", 0.1715, 0.758, 0.5634], ["N", "2i", 0.2195, 0.6201, 0.2372], ["N", "2i", 0.2705, 0.0083, 0.495], ["H", "2i", -0.0026, 0.3038, 0.852], ["H", "2i", 0.151, 0.8388, 0.2149], ["H", "2i", 0.1561, 0.5375, 0.8054], ["H", "2i", 0.143, 0.3295, 0.4601], ["H", "2i", 0.2828, 0.4396, 0.4996], ["H", "2i", 0.3423, 0.071, 0.2019], ["H", "2i", 0.3793, 0.5389, 0.9183], ["H", "2i", 0.382, 0.9494, 0.0615], ["H", "2i", 0.3782, 0.3047, 0.3613], ["H", "2i", 0.4385, 0.3009, 0.0703], ["Cl", "2i", 0.2675, 0.8583, 0.857], ["Cl", "2i", 0.494, 0.7681, 0.3715]], "relaxed_in": "r²SCAN+rVV10", "starting_structure": "a measured one from the Crystallography Open Database"}, "ground_state": {"method": "r²SCAN+rVV10", "program": "dft", "energy_above_hull_meV_per_atom": 352, "magnetic_order": "ferromagnetic", "kind_of_order_is_decided_in_this_method": false}, "notes_on_the_results": {"notes": ["By Löwdin's projections, Cu's d orbitals hold 9.39 electrons, and dxy + dx²−y² − (dxz + dyz)/2 − dz² is −0.51, with z along the axis of Vzz. These counts move charge from anions to cations, so they compare only between sites with like neighbours, and to about 0.03 electron. A positive imbalance makes Vzz more positive, but uneven p orbitals, which aren't counted, often outweigh it.", "Where the asymmetry is near 1, Vzz's sign and axis say little.", "The remaining notes are on the crystal's structure and ground state.", "The magnetic order is undecided, since the lowest states are too close to rank with confidence. The spins lie 8.1 Å or more apart and hardly couple, so they would be paramagnetic at all but the lowest temperatures."]}, "run_times": {"this_property": ["r²SCAN+rVV10 single point with electric field gradients (59 atoms, 72 k-points, spin-polarised): 2.2 min on 16 vCPUs (AMD EPYC).", "r²SCAN+rVV10 single point (59 atoms, 72 k-points, spin-polarised): 2.4 min on 16 vCPUs (AMD EPYC).", "Together these used 74 vCPU-minutes."]}}